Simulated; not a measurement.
{"formula": "Y2TiRh5B2", "space_group": "P4/mbm", "property": "relaxed structure and formation energy", "method": {"name": "r²SCAN", "program": "dft", "known_error": "On alloys and other crystals with few anions or none in our tests, it missed measured formation enthalpies by 0.05 eV per atom and volumes by 1.5% on average. Its competing phases and elements may have used any of our builds. Put on one zero, their energies agreed within 0.13 meV per atom in nine of ten, but about one magnetic run in fifty ended in another state."}, "notes": ["A learned potential took the relaxation's first steps, and DFT finished it. No distortion of lower symmetry was looked for, except any that an order of spins or orbitals brings, so the crystal may be unstable against one.", "The hull is built from a list of measured and predicted phases of these elements, in the same method. Most of those were relaxed by a learned potential and then loosely by DFT, which in a few left the potential's cell as it was.", "In our tests the cohesive energies of 22 transition metals missed by 0.4 eV per atom on average, and a compound carries its elements' errors in proportion.", "The states at the Fermi level are averaged over about 0.1 eV.", "A label such as Rh1 counts that element's sites, in the structure's order.", "Our list of phases has no other structure of this formula, so none was compared."], "values": {"formation_energy_eV_per_atom": -0.849, "energy_above_hull_meV_per_atom": 30, "cohesive_energy_eV_per_atom": 6.1, "band_gap_eV": 0.0, "states_at_fermi_level_per_eV_per_atom": 0.26, "unenhanced_sommerfeld_coefficient_mJ_per_K2_per_mol_of_atoms": 0.62, "density_g_per_cm3": 8.78, "volume_Å3_per_atom": 14.41, "magnetic_order": "none", "dimensions_of_bonding": 3, "is_polar": false, "nearest_neighbours_Å": {"Rh–B": 2.25, "Ti–Rh": 2.71, "Y–B": 2.74}, "neighbours": {"Y": "3 B (1 at 2.74 and 2 at 2.86 Å), 10 Rh (2 at 2.85, 4 at 2.93 and 4 at 2.99 Å), 2 Y at 3.18 Å and 2 Ti at 3.51 Å", "Ti": "8 Rh at 2.71 Å, 2 Ti at 3.18 Å and 4 Y at 3.51 Å", "Rh1": "4 B at 2.27 Å, 4 Rh at 2.74 Å and 4 Y at 2.85 Å", "Rh2": "2 B at 2.25 Å (90° apart), 2 Ti at 2.71 Å, 6 Rh at 2.74 to 3.18 Å and 4 Y (2 at 2.93 and 2 at 2.99 Å)", "B": "6 Rh (4 at 2.25 and 2 at 2.27 Å) and 3 Y (1 at 2.74 and 2 at 2.86 Å)"}, "lowest_mixture_of_other_formulas": [{"formula": "YRh3B", "space_group": "Pm-3m", "share_of_atoms": 0.529, "formation_energy_eV_per_atom": -0.828, "structure_is_from": "the Materials Project"}, {"formula": "YRh", "space_group": "Pm-3m", "share_of_atoms": 0.188, "formation_energy_eV_per_atom": -0.874, "structure_is_from": "the Materials Project"}, {"formula": "TiB2", "space_group": "P6/mmm", "share_of_atoms": 0.141, "formation_energy_eV_per_atom": -1.115, "structure_is_from": "the Materials Project"}, {"formula": "Ti3Rh5", "space_group": "Pbam", "share_of_atoms": 0.141, "formation_energy_eV_per_atom": -0.838, "structure_is_from": "the Materials Project"}], "energy_above_that_mixture_meV_per_atom": 30}, "structure": {"cell": {"a": 9.512, "c": 3.185}, "sites": [["Y", "4g", 0.1754, 0.6754, 0], ["Ti", "2a", 0, 0, 0], ["Rh", "2c", 0, 0.5, 0.5], ["Rh", "8j", 0.0697, 0.2202, 0.5], ["B", "4g", 0.3792, 0.8792, 0]], "relaxed_in": "r²SCAN", "before_relaxation": {"source": "a calculated one from the Alexandria database", "space_group": "P4/mbm", "cell": {"a": 9.565, "c": 3.212}, "sites": [["Y", "4g", 0.1755, 0.6755, 0], ["Ti", "2a", 0, 0, 0], ["Rh", "2c", 0, 0.5, 0.5], ["Rh", "8j", 0.0696, 0.2196, 0.5], ["B", "4g", 0.379, 0.879, 0]]}}, "notes_on_the_results": {"notes": ["The formation energy is relative to hcp Y (ferromagnetic in r²SCAN, unlike the real metal; the moments lower that metal by about 40 meV per Y atom), ω-Ti (lower in r²SCAN than its usual form), fcc Rh and α-rhombohedral B.", "No lower state came from starting with parallel or opposed spins.", "Its electrons could fill whole bands, but these overlap the next by at least 1.38 eV."]}, "run_times": {"relaxation_and_ground_state": ["The learned potential PET-MAD, first guess at the structure, which DFT may not use (20 atoms): 14 s on 4 vCPUs (Intel Xeon).", "r²SCAN single point, 6 runs (20 atoms): from 20 s (108 k-points, light settings) to 47 s (108 k-points, spin-polarised, light settings) on 4 vCPUs (Intel Xeon), summing to 3.5 min.", "r²SCAN single point, 5 runs: from 7 s (20 atoms, 108 k-points, spin-polarised, light settings) to 23 s (40 atoms, 56 k-points, spin-polarised, light settings) on 16 vCPUs (Intel Xeon), summing to 85 s.", "r²SCAN relaxation, 2 runs (20 atoms): 12 s (126 k-points, 6 steps) and 32 s (324 k-points, 4 steps) on 16 vCPUs (Intel Xeon).", "r²SCAN single point with band energies (20 atoms, 144 k-points, bands at 108 k-points): 22 s on 16 vCPUs (Intel Xeon).", "Together these used 55 vCPU-minutes."]}}